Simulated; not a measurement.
{"formula": "HoOs2", "space_group": "P6_3/mmc", "property": "optical response and colour of a metal", "method": {"name": "r²SCAN", "program": "our DFT code", "known_error": "In our tests on 21 metals, its reflectance near 633 nm missed the measured one by 4 percentage points in the median, but by 19 to 28 in copper, TiN and AuAl₂, and in an earlier test by 38 in VN."}, "notes": ["The spectrum is that of independent particles, without local fields or spin–orbit coupling. The free electrons' damping isn't calculated, but taken as 0.1 eV. The transitions between bands are smeared by 0.1 eV, and their lifetimes, which would smooth peaks and dips, are left out.", "A reflectance is a flat surface's at normal incidence, and the colour is that of its mirror reflection in daylight. They and ε are means over polarisations. The film is free-standing and has that mean ε, and the sunlight is AM1.5G. The sphere is far smaller than the wavelength, and a value for a range is a mean over photon energy. The dip is the lowest clear local minimum from 390 to 750 nm, and its place is only rough.", "The 4f electrons of Ho are held in the core, so every transition from or to them is missing.", "The lowest plasmon is taken as the first energy at which ε₁ rises through zero with an ε₂ under 2, or under 5 if that zero is sharp. The strongest peak of energy loss can lie far higher. Over 8 eV ε₁ often grazes zero, so the plasmon can be many eV wide, and another zero could have counted. Its energy hasn't been tested against measurement.", "The remaining notes are on the crystal's structure and ground state.", "Ho is calculated as trivalent, with its 4f electrons held in the core, so their moment and levels are left out. Its PAW file is pslibrary's, regenerated with an added f projector that was set by agreement with VASP.", "The ground state's values with spin–orbit coupling are our DFT code's without it, plus the changes that VASP finds in r²SCAN, since our DFT code can't add it with our PAW files that hold 4f electrons in the core."], "caution": "The crystal's structure or ground state is in some doubt; see the notes after the results.", "values": {"unscreened_plasma_energy_of_free_electrons_eV": 4.05, "least_unscreened_plasma_energy_over_polarisations_eV": 3.75, "polarisation_of_plasmon_and_onset": "along c", "lowest_plasmon_eV": 8.81, "interband_onset_eV": null, "reflectance_percent": {"450 nm": 57, "550 nm": 62, "633 nm": 63, "650 nm": 63}, "permittivity_at_633_nm": {"ε1": -1.8, "ε2": 36}, "dip_in_reflectance": {"wavelength_nm": 480, "reflectance_percent": 56}, "interband_ε2": {"0.5 eV": 78, "0.75 eV": 61, "1 eV": 47, "1.25 eV": 34, "1.5 eV": 37, "2 eV": 35, "3 eV": 20, "5 eV": 11}, "plasmonic_quality_−ε1/ε2_at_633_nm": 0.05, "colour_CIELAB": {"L*": 83, "a*": 1, "b*": 4, "C*": 5}, "sunlight_absorbed_by_an_opaque_piece_percent": 37, "daylight_through_a_10_nm_film_percent": 15, "width_of_hyperbolic_range_eV": 0.0, "absorption_of_a_small_sphere_in_water_um2_per_um3": {"400 to 700 nm": 11, "700 to 1350 nm": 3.6}, "mean_interband_ε2_from_800_to_2500_nm": 49}, "structure": {"cell": {"a": 5.255, "c": 8.858}, "sites": [["Ho", "4f", "1/3", "2/3", 0.0656], ["Os", "2a", 0, 0, 0], ["Os", "6h", 0.8285, 0.657, 0.25]], "relaxed_in": "r²SCAN", "starting_structure": "a calculated one from the Materials Project"}, "ground_state": {"method": "r²SCAN", "program": "our DFT code", "energy_above_hull_meV_per_atom": 0, "magnetic_order_without_4f_moments": "none"}, "notes_on_the_results": {"notes": ["The free electrons' plasma energy is 4.05 eV (3.7 across c and 4.6 along c). The plasmon is given for light polarised along c, where the crystal conducts best. That polarisation's ε₁ first rises through zero at 0.91 eV, but with an ε₂ of 46 that is too damped to count as a plasmon. The lowest zero that is sharp, or has little loss, is the plasmon at 8.81 eV.", "For light polarised along c, the ε₂ of the transitions between bands is already over 1 at 0.3 eV, the lowest energy that is looked at, so no onset is given. A clear window, in which it stays under 1 just above the plasmon, is looked for only where the plasmon lies under 5 eV.", "At 633 nm, by axis, ε is −3.7 + 38i across c and 2.2 + 33i along c. Depending on the polarisation, it reflects 65% across c and 60% along c, a contrast of 5 points.", "The absorption of a small sphere of it in water has no strong, clear peak between 0.5 and 5 eV, but rises to 50 μm² per μm³ by 5 eV. The sphere's plasmon needs ε₁ near −3.5 and a small ε₂.", "From 3.64 eV to 4.55 eV, ε₁ is negative for one polarisation and positive for another, and that is the widest of several such stretches. But to count as hyperbolic it has to be larger in size than ε₂ in both, and no such range is 0.05 eV wide. Within that stretch it comes nearest at 3.84 eV, where ε is −4.9 + 14i across c and 2.3 + 11i along c.", "The remaining notes are on the crystal's structure and ground state.", "Learned potentials relaxed some other structures of this formula and put them higher, and DFT didn't calculate them, so one may still be lower."]}, "run_times": {"this_property": ["Our DFT code, r²SCAN single point with independent-particle optics (12 atoms, 320 k-points, 123 empty bands): 26 min on 4 vCPUs (AMD EPYC)."]}}